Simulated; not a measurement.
{"fragment": "Al(CH3)3", "formula": "AlC3H9", "covered_by": "O*, 15 in the cell, or 13.5 a nm²", "face": "Mo(321)", "about": "Part of a network of reactions for the thermal atomic layer deposition of Mo on itself. The slab was cut from the crystal at rev-vdW-DF2's lattice (a = 3.149 Å), and is 8.2 Å thick, with its lowest 45% of atoms held. It has narrow (110) terraces, between close-packed steps. In rev-vdW-DF2's tests of this slab with Cl, CO and an adatom, a finer k-mesh than the energies' moved an energy of adsorption by up to 0.02 eV (0.9%), a wider cell (where the site was the same) by 0.010 eV (0.5%), and more held layers by 0.007 eV (0.4%), where the percentages are of those energies' mean size.", "method": "Plane-wave PAW DFT in our DFT code. rev-vdW-DF2 made the structures and vibrations, from starts that learned potentials proposed, and r²SCAN+rVV10, optB88-vdW and RPBE are single points on those structures. optB88-vdW is close kin to rev-vdW-DF2, so their agreement shows little. RPBE has no dispersion, so it binds large fragments too weakly, to the slab and to each other. A star marks what is adsorbed. Energies are electronic, with no zero-point energy unless they say so. PET-MAD ran with D3 dispersion. The slab is Mo66, with its lowest 30 atoms held, in a cell of 1.11 nm² by 27.5 Å, with a dipole correction. Its k-mesh is 2×2 shifted for structures and 3×3 for energies, which are extrapolated from a Gaussian smearing of 0.2 eV. Each energy had a search for lower electronic states. rev-vdW-DF2's also tested for a magnet, and the other methods have spin only where it found one. In a bond or a structure the slab's atoms are marked (s) and the layer's (l), and z is from the slab's highest atom under the layer alone. Atoms count as bonded within 1.22 times the sum of their covalent radii plus 0.1 Å, and hollows of different stacking aren't told apart. Wavenumbers are with the slab held still, so by the reduced mass the stretch of a bond to one of its atoms is too low, by up to about half where that atom is much the lighter. The layer is held still too, so the stretch of a heavy atom's bond to one of its light atoms can be several times too low. The layer's copies are spectators, and whatever the equation names is added to them. Every structure has that same count, which stay whole on the slab but are arranged anew, and its energy is taken against the layer alone, as its own search arranged it, which needn't be the lowest way. What is added can squeeze the spectators into the rest of a small cell, which can cost more than on a wide face at this coverage. Only a metal atom that is added, bare or in a complex, may bond to spectators, and not if one of its ligands is their like. Any other bond to one counts as another species, and so as another step. Whether such a layer would form, or last at a process's temperature, isn't tested here.", "the_layer_alone_in_rev-vdW-DF2": {"copies_by_their_bonds": {"O to 3 Mo": 7, "O to 4 Mo": 5, "O to 2 Mo": 3}}, "known_errors": ["Against 9 binding energies of H, O and small molecules on Ru, Rh and Ir, derived from measurements, the mean absolute error was 0.33 eV (29% of the mean size) in rev-vdW-DF2, 0.49 (43%) in r²SCAN+rVV10, 0.33 (29%) in optB88-vdW and 0.29 (25%) in RPBE. In rev-vdW-DF2, all of them were too strong. RPBE's error is mostly that of NH₃ and two alkanes, which it binds too weakly or not at all. In rev-vdW-DF2, 7 differences between them of over 0.2 eV (0.61 on average) were 25% off, and 100% had the right sign. So rev-vdW-DF2 missed our pass mark (0.2 eV and 25%, with differences under 50% off and 85% right in sign). Trends between faces are barely tested. No measured case had a halogen, a precursor or a large ligand, or was on Mo or a compound.", "In all 26 whole reactions that were checked against tabulated enthalpies (of metal halides, carbonyls and RuO₄), all four methods put the way from the gaseous precursor to the film too far uphill, by a mean 1.6 to 1.9 eV a molecule (47% to 57% of the mean size). Their spread doesn't show this error, and how it's shared among the steps is unknown.", "That check is of clean faces. Among spectators only two values were checked, water's binding among O on Ru and CO's barrier to burning among O on Rh (with 0.44 of a layer, against the measured 0.5), and the mean absolute error was 0.18 eV (20% of the mean size) in rev-vdW-DF2, 0.33 (37%) in r²SCAN+rVV10, 0.18 (21%) in optB88-vdW and 0.27 (30%) in RPBE. These are too few for a pass.", "A lower arrangement may exist. A fragment that is no step's reactant has seldom had such a start.", "Of 161 random states and tops on covered faces, a search twice as long from another seed found one lower by over 0.1 eV for 29 (18%), by 1.12 eV at most, and only a higher one for 25. It found one for 1 of the 2 that had none.", "In 14 random cases with no spin in the narrower cells, VASP's r²SCAN+rVV10 gave the saddles' heights over their two ends within 0.008 eV of this program's on average (1.0% of their mean size), and 0.04 eV at worst."], "search": "The learned potential PET-MAD relaxed 56 starts, and then 48 changes to the lowest. The starts brought the free molecule down onto the layer or into a hole in it, or took its poses from the clean face, so a lower form may lie behind a barrier. Some were set aside, as it broke up (37 starts); two spectators came within bonding distance (2 starts); one of the slab's atoms left its site (1 start). Another learned potential relaxed the lowest again. DFT relaxed 4 of the proposed structures.", "reaction": "Al(CH3)3(g) → Al(CH3)3*", "in_rev-vdW-DF2": {"bonded": "Al to 1 Mo; C to 2 Mo; Al to a spectator's O", "bonded_on_the_clean_face": "Al to 4 Mo; C to 1 Mo (×2)", "bonds_to_the_slab_Å": {"Al1–Mo(s)": [2.9], "C2–Mo(s)": [2.32, 2.58]}, "own_bonds_Å": {"Al1–C2": 2.4, "Al1–C6": 1.99, "Al1–C10": 1.94}, "bader_charge_e": 0.53, "bader_charges_e": {"Al1": 2.33, "C2": -0.57, "C6": -0.71, "C10": -0.75}, "work_function_eV": {"the_layer_alone": 6.05, "with_it": 5.21}, "wavenumbers_cm-1": "41 64 114 136 165 185 195 212 254 264 287 330 369 518 557 600 627 637 683 688 706 1189 1197 1246 1358 1368 1391 1402 1416 1423 2798 2850 2919 2923 2933 2984 3003 3009 3027", "to_the_nearest_spectators_Å": ["Al1–O(l) 1.84", "H5–O(l) 2.32", "H5–O(l) 2.37"], "structure_Å": "Al1 0.00 0.00 1.68; C2 -2.34 -0.47 1.88; H3 -2.19 -1.39 2.46; H4 -1.92 0.40 2.43; H5 -3.42 -0.28 2.04; C6 0.49 -1.84 2.27; H7 0.03 -2.79 1.90; H8 0.18 -1.86 3.33; H9 1.59 -1.96 2.24; C10 0.38 1.50 2.85; H11 0.18 1.19 3.90; H12 1.43 1.81 2.79; H13 -0.24 2.38 2.63; Mo(s) -1.76 -1.37 -0.18; Mo(s) -3.64 0.53 -0.12; O(l) -0.24 0.14 -0.14; O(l) -4.36 1.68 1.22; O(l) -5.08 -0.80 0.43"}, "doubts": ["Some of these results are doubtful; see the notes after them."], "notes_on_the_results": {"doubts": ["In rev-vdW-DF2 3 of 4 starts of Al(CH3)3* didn't stay as they were. The lowest of those became Al(CH3)2* + CH3*, 1.86 eV below the given state, which may be short-lived.", "On PET-MAD 39 of 56 starts of Al(CH3)3* broke up, so it may split where it reaches the slab, as most of those starts put it in a ready hole in the layer. Its state is only the lowest that stayed whole.", "In rev-vdW-DF2 1 of 5 starts of Al(CH3)3* on the clean face didn't stay as they were. The lowest of those became Al(CH3)2* + CH3*, 0.77 eV below the given state, which may be short-lived."]}, "run_times": ["a search for a fragment's layers with the learned potential PET-MAD (92 atoms): 1,956 s on 16 vCPUs (AMD EPYC).", "anneals by molecular dynamics, and relaxations with a learned potential, and not DFT (81 atoms): 141 s on one shared H100.", "relaxations with a learned potential, and not DFT, 2 runs (81 to 94 atoms): 2 to 4 s each on one shared H100.", "rev-vdW-DF2 relaxation of a slab in our DFT code, 8 runs (81 to 94 atoms): 82 to 596 s each on 16 vCPUs (AMD EPYC).", "rev-vdW-DF2 single point on a slab in our DFT code, with a search for lower electronic states, 5 runs (81 to 94 atoms): 100 to 1,271 s each on 16 vCPUs (AMD EPYC, Intel Xeon).", "a search for a fragment's poses with the learned potential PET-MAD (79 atoms): 690 s on 16 vCPUs (AMD EPYC).", "a search for a fragment's poses among spectators with the learned potential PET-MAD (94 atoms): 1,150 s on 16 vCPUs (AMD EPYC).", "r²SCAN+rVV10 single point on a slab in our DFT code, with a search for lower electronic states, 3 runs (81 to 94 atoms): 209 to 259 s each on 16 vCPUs (AMD EPYC).", "optB88-vdW single point on a slab in our DFT code, with a search for lower electronic states, 3 runs (81 to 94 atoms): 75 to 235 s each on 16 vCPUs (AMD EPYC, Intel Xeon).", "RPBE single point on a slab in our DFT code, with a search for lower electronic states, 3 runs (81 to 94 atoms): 52 to 73 s each on 16 vCPUs (AMD EPYC, Intel Xeon).", "rev-vdW-DF2 force constants of an adsorbate by finite differences in our DFT code, 3 runs (94 atoms): 529 to 911 s each on 16 vCPUs (AMD EPYC, Intel Xeon).", "rev-vdW-DF2 relaxation with a molecule's height held in our DFT code, with the learned potential PET-MAD choosing the steps, 2 runs (94 atoms): 288 to 427 s each on 16 vCPUs (AMD EPYC, Intel Xeon)."]}